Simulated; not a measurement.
{"formula": "KNbS2", "space_group": "P6_3/mmc", "property": "Seebeck coefficient against doping and temperature", "of": {"carriers": "electrons"}, "method": {"name": "Boltzmann equation at a constant relaxation time, on HSE06's bands with spin–orbit coupling, as our own script fitted them to its levels and r²SCAN's", "program": "The DFT code and BoltzTraP2 26.3.1", "known_error": "In our tests on 16 doped crystals with gaps under 1 eV in r²SCAN, it missed 66 measured coefficients by 20 μV/K in the median, and nine in ten by under 70. Our checks add no k-points between the lines that a note describes, so a value can occasionally be off by several times what they show, above all where many bands cross near an edge, as in a supercell."}, "notes": ["Each mass is that of one parabolic band with as many electrons and the same conductivity or Seebeck coefficient.", "The values without an axis are for grains of all orientations side by side.", "While one sign of carrier conducts, the coefficient depends on how the relaxation time changes with energy, and not on its length. The second set of values has scattering in proportion to the density of states, which in doped crystals missed measurements by more, nearly always falling short, and sometimes had the wrong sign.", "The highest power factor is sought among the dopings of 10¹⁷ to 10²¹ per cm³ that give the coefficient the carriers' own sign, and leave the Fermi level within 0.5 eV of the gap.", "Doping only moves the Fermi level in the static crystal's bands, which is crude at 10²¹ per cm³. Phonon drag and polarons are left out, and whether the crystal can be so doped or so heated isn't calculated."], "values": {"net_doping_per_cm3": [1e+18, 1e+19, 1e+20, 1e+21], "seebeck_coefficient_microvolt_per_K": {"300 K": [-607, -410, -226, null], "600 K": [-710, -512, -316, -135], "900 K": [-751, -558, -361, -170]}, "seebeck_coefficient_with_scattering_by_density_of_states_microvolt_per_K": {"300 K": [-519, -323, -142, null], "600 K": [-640, -443, -252, -102], "900 K": [-658, -506, -311, -134]}, "seebeck_coefficient_by_axis_microvolt_per_K": {"a": {"300 K": [-591, -394, -210, -75], "600 K": [-696, -498, -304, -129], "900 K": [-743, -550, -353, -166]}, "c": {"300 K": [null, null, null, null], "600 K": [-760, -561, -360, null], "900 K": [-773, -582, null, null]}}, "conductivity_over_relaxation_time_1e18_per_ohm_m_s": {"300 K": [0.054, 0.53, 5.1, 40], "600 K": [0.043, 0.43, 4.2, 37], "900 K": [0.037, 0.37, 3.7, 33]}, "conductivity_over_relaxation_time_by_axis_1e18_per_ohm_m_s": {"a": {"300 K": [0.072, 0.71, 6.5, 44], "600 K": [0.05, 0.5, 4.9, 40], "900 K": [0.042, 0.41, 4.1, 36]}, "c": {"300 K": [null, null, null, 33], "600 K": [0.027, 0.27, 2.8, null], "900 K": [0.028, 0.28, null, null]}}, "undoped_seebeck_coefficient_microvolt_per_K": {"600 K": -13, "900 K": null}, "undoped_seebeck_coefficient_with_scattering_by_density_of_states_microvolt_per_K": {"600 K": 938, "900 K": 624}, "undoped_seebeck_coefficient_by_axis_microvolt_per_K": {"a": {"600 K": -196, "900 K": -61}, "c": {"600 K": 373, "900 K": null}}, "undoped_conductivity_over_relaxation_time_1e18_per_ohm_m_s": {"600 K": 3.3e-05, "900 K": 0.004}, "undoped_conductivity_over_relaxation_time_by_axis_1e18_per_ohm_m_s": {"a": {"600 K": 3.4e-05, "900 K": 0.0041}, "c": {"600 K": 3.2e-05, "900 K": null}}, "undoped_carriers_of_each_sign_per_cm3": {"600 K": 360000000000000.0, "900 K": 4.9e+16}, "fermi_level_above_the_conduction_band_bottom_eV": {"300 K": [-0.11, -0.05, 0.01, 0.12], "600 K": [-0.3, -0.18, -0.05, 0.1], "900 K": [-0.5, -0.32, -0.14, 0.07]}, "conductivity_mass_in_electron_masses": {"300 K": [0.52, 0.53, 0.56, 0.71], "600 K": [0.66, 0.66, 0.68, 0.77], "900 K": [0.76, 0.76, 0.77, 0.84]}, "seebeck_mass_in_electron_masses": {"300 K": [2.4, 2.4, 2.6, null], "600 K": [2.7, 2.7, 2.7, 2.6], "900 K": [2.6, 2.6, 2.5, 2.4]}, "highest_power_factor_over_relaxation_time_1e10_W_per_m_K2_s": {"300 K": null, "600 K": 70, "900 K": 96}, "doping_at_that_power_factor_per_cm3": {"300 K": null, "600 K": 7e+20, "900 K": 1e+21}, "seebeck_coefficient_at_that_power_factor_microvolt_per_K": {"300 K": null, "600 K": -164, "900 K": -173}, "gap_of_these_bands_eV": 1.29}, "structure": {"cell": {"a": 3.463, "c": 15.542}, "sites": [["K", "2a", 0, 0, 0], ["Nb", "2b", 0, 0, 0.25], ["S", "4f", "1/3", "2/3", 0.1512]], "relaxed_in": "r²SCAN", "starting_structure": "a calculated one from the Materials Project"}, "ground_state": {"method": "r²SCAN", "program": "dft", "energy_above_hull_meV_per_atom": 0, "magnetic_order": "none"}, "notes_on_the_results": {"notes": ["The bands are r²SCAN's, corrected by a fit to HSE06's own levels at 44 k-points. Near the edges the fit misses a point that is left out of it by about 3 meV, on average.", "The bands have a gap of 1.29 eV, against a gap of 0.99 eV in r²SCAN with spin–orbit coupling.", "The sums count the calculated bands' states within 1.2 eV of the band edges, with BoltzTraP2's limit on the Fermi function's argument (fd._FD_XMAX) set to 60. For the second set, our script finds the mean squared velocity at each energy in bins of 0.005 meV, on up to eight randomly shifted k-meshes.", "BoltzTraP2 interpolated the bands from 249 k-points that symmetry leaves distinct, and misses further points near the edges by about 1 meV. The crystal's lattice planes lie up to 15.5 Å apart, so each k-point near a band edge was put on a line of 12 across the zone, at right angles to those planes. As a check, the sums were repeated with lines of half as many, and with a Fourier series that is smoother from one line to the next, each time with other random shifts. That changes the given tables of Seebeck coefficients and conductivities by 5% or less, with a coefficient's size taken as at least 86 μV/K and at most 500. Any that it changes by over 5%, or doesn't give, is null, as is an axis's coefficient wherever its conductivity is. So is any mass or power factor that rests on one, or itself changes by over 10%, or whose best doping isn't settled.", "At 900 K and light doping, the undoped crystal's own electrons and holes shrink the second set's values. Those values then hang on the gap.", "The undoped values hang on the gap, and the coefficient above all on the assumption that electrons and holes have the same relaxation time. At 600 K the two sets disagree even in its sign, so the bands alone don't settle it. At 600 and 900 K they hold only for a perfect crystal, since a real one's defects can outnumber so few carriers. At 300 K so few carriers cross the gap that they aren't given.", "The remaining notes are on the crystal's structure and ground state.", "At its size, the gap in r²SCAN is typically 20 to 40% too narrow, by our tests, and can be under half the real one."]}, "run_times": {"this_property": ["r²SCAN+SOC single point with band energies, 3 runs (8 atoms, 98 k-points): from 11 s (bands at 32 k-points) to 16 s (bands at 99 k-points) on 16 vCPUs (AMD EPYC), summing to 39 s.", "r²SCAN+SOC single point with band energies, 2 runs (8 atoms, 98 k-points): 11 s (bands at 4 k-points) and 14 s (bands at 14 k-points) on 4 vCPUs (AMD EPYC).", "Gaussian-process model of a hybrid's correction to the bands, 3 runs: 1 s each on 4 vCPUs (AMD EPYC), summing to 3 s.", "HSE06+SOC single point with band energies, 2 runs (8 atoms, 72 k-points, light settings): 1.8 min (bands at 18 k-points) and 2.1 min (bands at 12 k-points) on 16 vCPUs (AMD EPYC).", "r²SCAN+SOC single point with band energies (8 atoms, 98 k-points, bands at 140 k-points): 33 s on 16 vCPUs (Intel Xeon).", "BoltzTraP2, band interpolation and Boltzmann transport, 3 runs (8 atoms, 10 bands): from 15 s to 20 s (both of those: 249 irreducible k-points) on 4 vCPUs (AMD EPYC), summing to 53 s.", "Together these used 87 vCPU-minutes."]}}